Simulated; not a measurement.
{"step": "Mo(CO)6* → Mo(CO)5* + CO*", "covered_by": "Mo*, 32 in the cell, or 19.4 a nm²", "face": "tetragonal MoSi₂(112)", "about": "Part of a network of reactions for the thermal atomic layer deposition of MoSi2 on itself. The slab was cut from the crystal at rev-vdW-DF2's lattice (a = 3.215, c = 7.867 Å), and is 8.3 Å thick, with its lowest 57% of atoms held and Si outermost. In rev-vdW-DF2 it had the lowest surface energy of 19 endings of 9 low-index faces that aren't polar, each in its smallest cell, at chemical potentials midway between those of the film's equilibria with its two neighbouring solids. In rev-vdW-DF2's tests of this slab with Cl, CO and an adatom, a finer k-mesh than the energies' moved an energy of adsorption by up to 0.02 eV (1.8%), a wider cell (where the site was the same) by 0.03 eV (2.3%), and more held layers by 0.09 eV (7.4%), where the percentages are of those energies' mean size. Its outer atoms shift off their symmetric places, in patterns that lie within 0.02 eV a cell of one another. The film is taken to be this form of the crystal, though it may grow in another, or be amorphous.", "method": "Plane-wave PAW DFT in our DFT code. rev-vdW-DF2 made the structures and vibrations, from starts that learned potentials proposed, and r²SCAN+rVV10, optB88-vdW and RPBE are single points on those structures. optB88-vdW is close kin to rev-vdW-DF2, so their agreement shows little. RPBE has no dispersion, so it binds large fragments too weakly, to the slab and to each other. A star marks what is adsorbed. Energies are electronic, with no zero-point energy unless they say so. PET-MAD ran with D3 dispersion. The slab is Mo32Si80, with its lowest 64 atoms held, in a cell of 1.65 nm² by 30 Å, with a dipole correction. Its k-mesh is 2×2 shifted for structures and 2×2 shifted for energies, which are extrapolated from a Gaussian smearing of 0.2 eV. Each energy had a search for lower electronic states. rev-vdW-DF2's also tested for a magnet, and the other methods have spin only where it found one. In a bond or a structure the slab's atoms are marked (s) and the layer's (l), and z is from the slab's highest atom under the layer alone. Atoms count as bonded within 1.22 times the sum of their covalent radii plus 0.1 Å, and hollows of different stacking aren't told apart. Wavenumbers are with the slab held still, so by the reduced mass the stretch of a bond to one of its atoms is too low, by up to about half where that atom is much the lighter. The layer is held still too, so the stretch of a heavy atom's bond to one of its light atoms can be several times too low. The layer serves as the surface. Its atoms stay near their places in the lowest arrangement found in which all touch the slab, and none of the slab's moves by over about 1.8 Å. Each energy is taken against that layer alone. Whatever the equation names is added to the whole layer. Whether such a layer would form, or last at a process's temperature, isn't tested here. Each reactant and product is at its lowest found, in a cell of its own with the whole layer.", "the_layer_alone_in_rev-vdW-DF2": {"copies_by_their_bonds": {"Mo to 2 Si": 8, "Mo to 1 Mo and 3 Si": 8, "Mo to 2 Mo and 5 Si": 8, "Mo to 1 Si": 8}, "contacts_of_bonding_length_between_copies": {"Mo–Mo": 88}}, "search": "The learned potential PET-MAD began 18 scans and 40 guesses with the bonds half made, and refined the lowest. DFT tried 4 of its lowest paths, and a lower one may exist. Moves between sites are taken to be faster than the step.", "known_errors": ["Against 15 barriers of small molecules on Ru, Rh, Ir and NiAl, derived from measurements (three are those of functionals that match molecular beams, one of them RPBE), the mean absolute error was 0.41 eV (46% of the mean size) in rev-vdW-DF2, 0.50 (55%) in r²SCAN+rVV10, 0.35 (39%) in optB88-vdW and 0.16 (18%) in RPBE. On average rev-vdW-DF2 put the 7 from the gas 0.56 eV (77%) too low, the 5 splittings on the surface 0.29 eV (31%) too low and the 3 recombinations 0.28 eV (22%) too high. In rev-vdW-DF2, 29 differences between them of over 0.2 eV (0.87 on average) were 58% off, and 86% had the right sign. So rev-vdW-DF2 missed our pass mark (0.2 eV and 25%, with differences under 50% off and 85% right in sign). RPBE met it. Trends between faces are barely tested. No measured case had a halogen, a precursor or a large ligand, or was on Mo or a silicide.", "In all 26 whole reactions that were checked against tabulated enthalpies (of metal halides, carbonyls and RuO₄), all four methods put the way from the gaseous precursor to the film too far uphill, by a mean 1.6 to 1.9 eV a molecule (47% to 57% of the mean size). Their spread doesn't show this error, and how it's shared among the steps is unknown.", "That check is of clean faces. Among spectators only two values were checked, water's binding among O on Ru and CO's barrier to burning among O on Rh (with 0.44 of a layer, against the measured 0.5), and the mean absolute error was 0.18 eV (20% of the mean size) in rev-vdW-DF2, 0.33 (37%) in r²SCAN+rVV10, 0.18 (21%) in optB88-vdW and 0.27 (30%) in RPBE. These are too few for a pass.", "A lower arrangement may exist. A fragment that is no step's reactant has seldom had such a start.", "Of 161 random states and tops on covered faces, a search twice as long from another seed found one lower by over 0.1 eV for 29 (18%), by 1.12 eV at most, and only a higher one for 25. It found one for 1 of the 2 that had none.", "In 14 random cases with no spin in the narrower cells, VASP's r²SCAN+rVV10 gave the saddles' heights over their two ends within 0.008 eV of this program's on average (1.0% of their mean size), and 0.04 eV at worst."], "outcome": "On the lowest proposed path DFT couldn't converge this step's saddle, so the barrier is only an estimate, which may be too high or too low. The top is no stationary point: DFT relaxed it with its reacting coordinates held where PET-MAD's path was highest, and with springs on any other bond within the adsorbate that was about to part. ", "top_above_the_free_molecule_eV": {"clean": {"rev-vdW-DF2": 0.14, "r²SCAN+rVV10": 0.14, "optB88-vdW": 0.07, "RPBE": 1.83}}, "in_rev-vdW-DF2": {"apart": {"Mo(CO)6*": "Mo to 4 Mo; C to 3 Mo (×2); O to 1 Mo; O to 2 Mo (×2); C to 1 Mo; C to 4 Mo"}, "at_the_top": {"bonds_to_the_slab_Å": {"Mo1–Mo(l)": [2.71, 2.79, 2.8, 3.09], "C2–Mo(l)": [2.02, 2.3, 2.39, 2.57], "O3–Mo(l)": [2.17, 2.21], "C6–Mo(l)": [2.05, 2.29, 2.46], "O7–Mo(l)": [2.07], "C8–Mo(l)": [2.19, 2.34], "O9–Mo(l)": [2.05], "C10–Mo(l)": [2.06, 2.14, 2.33], "O11–Mo(l)": [2.12, 2.26]}, "own_bonds_Å": {"C2–O3": 1.33, "Mo1–C4": 2.04, "C4–O5": 1.16, "Mo1–C6": 2.24, "C6–O7": 1.3, "Mo1–C8": 2.03, "C8–O9": 1.28, "Mo1–C10": 2.56, "C10–O11": 1.35, "Mo1–C12": 2.01, "C12–O13": 1.15}, "bader_charge_e": -3.94, "bader_charges_e": {"Mo1": 1.13, "C2": -0.12, "O3": -1.13, "C4": 0.79, "O5": -1.09, "C6": -0.02, "O7": -1.07, "C8": 0.16, "O9": -1.09, "C10": -0.17, "O11": -1.1, "C12": 0.87, "O13": -1.1}, "work_function_eV": {"the_layer_alone": 4.36, "with_it": 4.91}, "wavenumbers_cm-1": "29 39 49 71 89 124 150 155 161 182 218 243 290 302 327 343 355 359 365 374 387 405 412 413 422 428 433 446 465 479 504 528 556 1043 1129 1222 1302 1938 1983"}}, "notes": ["Where a top lies below the reactants or the products, the barrier is only the rise to the higher of those."], "doubts": ["Some of these results are doubtful; see the notes after them."], "notes_on_the_results": {"doubts": ["In rev-vdW-DF2 1 of 4 starts of Mo(CO)6* didn't stay as they were. The lowest of those became Mo(CO)5* + CO*, 0.91 eV below the given state, which may be short-lived."]}, "run_times": ["a search for a fragment's layers with the learned potential PET-MAD (150 atoms): 8,400 s on 16 vCPUs (Intel Xeon).", "anneals by molecular dynamics, and relaxations with a learned potential, and not DFT (144 atoms): 134 s on one shared H100.", "relaxations with a learned potential, and not DFT (144 atoms): 2 s on one shared H100.", "rev-vdW-DF2 relaxation of a slab in our DFT code, 5 runs (144 atoms): 273 to 1,580 s each on 16 vCPUs (AMD EPYC, Intel Xeon).", "rev-vdW-DF2 single point on a slab in our DFT code, with a search for lower electronic states, 4 runs (144 to 157 atoms): 55 to 437 s each on 16 vCPUs (AMD EPYC, Intel Xeon).", "a search for a fragment's poses with the learned potential PET-MAD (157 atoms): 3,312 s on 16 vCPUs (AMD EPYC).", "a search for a step's saddles with the learned potential PET-MAD (157 atoms): 2,484 s on 16 vCPUs (Intel Xeon).", "rev-vdW-DF2 search for a saddle and its ends in our DFT code, with the learned potential PET-MAD choosing the steps (157 atoms): 17,849 s on 16 vCPUs (Intel Xeon).", "r²SCAN+rVV10 single point on a slab in our DFT code, with a search for lower electronic states, 2 runs (144 to 157 atoms): 178 to 482 s each on 16 vCPUs (AMD EPYC, Intel Xeon).", "optB88-vdW single point on a slab in our DFT code, with a search for lower electronic states, 2 runs (144 to 157 atoms): 101 to 125 s each on 16 vCPUs (Intel Xeon).", "RPBE single point on a slab in our DFT code, with a search for lower electronic states, 2 runs (144 to 157 atoms): 60 to 131 s each on 16 vCPUs (Intel Xeon).", "rev-vdW-DF2 force constants of an adsorbate by finite differences in our DFT code, 3 runs (157 atoms): 1,159 to 2,586 s each on 16 vCPUs (AMD EPYC, Intel Xeon)."]}